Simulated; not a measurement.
{"formula": "Al2Se3", "space_group": "Cc", "property": "point defect", "of": {"defect": "Dy on Al's site", "site": ["Al", "4a", 0, 0.0657, 0]}, "method": {"name": "r²SCAN supercell at one k-point, searched from several starting structures in PBEsol, corrected for its size, and set against HSE06's band edges, with the 4f electrons of Dy held in the core, as many as Dy³⁺ has", "program": "VASP 6.6.1, with our DFT code for the band edges and the permittivity, and pydefect 0.10.1 for the correction", "known_error": "This sort of defect wasn't checked systematically, but donors' levels deeper than 0.1 eV were 0.4 eV from measured ones on average, and anion vacancies' 0.6 eV; any level at which the 4f shell of Dy gains or loses an electron is missing, and so is any charge that needs one; formation energies were 0.5 eV off for Schottky and Frenkel pairs, nearly all in halides, and a like calculation of neutral oxygen vacancies was 0.8 eV off."}, "notes": ["An electron that might trap itself beside it wasn't sought. Only the nearest neighbours are listed, so longer bonds may be left out.", "The remaining notes are on the crystal's structure and ground state.", "The gap in r²SCAN is typically 20 to 30% too narrow, by our tests."], "caution": "Some of these results are doubtful; see the notes after them.", "values": {"stable_charges": null, "transition_levels": null, "formation_energy_with_fermi_level_at_valence_band_top_eV": null, "formation_energy_with_fermi_level_in_mid_gap_eV": null}, "structure": {"cell": {"a": 11.824, "b": 6.78, "c": 7.392, "beta": 121.09}, "sites": [["Al", "4a", 0, 0.0657, 0], ["Al", "4a", 0.1589, 0.4035, 0.4879], ["Se", "4a", 0.0292, 0.4139, 0.1035], ["Se", "4a", 0.2021, 0.0889, 0.6288], ["Se", "4a", 0.3628, 0.4112, 0.1152]], "relaxed_in": "r²SCAN", "starting_structure": "a measured one from the Crystallography Open Database"}, "ground_state": {"method": "r²SCAN", "program": "our DFT code", "energy_above_hull_meV_per_atom": 0, "magnetic_order": "none"}, "notes_on_the_results": {"notes": ["Charges from +2 to −4 were calculated, in a supercell of 50 atoms whose images lie 10.2 Å apart. There, at one mean-value k-point, away from Γ, VASP relaxed 26 defect structures with PBEsol, and then, with r²SCAN, the best at each charge that the defect held. A relaxation stops, often at its first step in the second functional, once it is predicted to gain under 4 meV more in the first or 8 meV in the second, and that gain is counted. One that runs out of steps may have up to 50 meV left. The size correction (after Kumagai and Oba) uses a static permittivity of 7.2 to 10.3 by axis. Of two sites it is on the one that is lowest at a charge of 0, by 0.47 eV in PBEsol. Its other charges were started only there, and on another site its levels may differ.", "The band edges are HSE06's, by our DFT code, 2.9 eV apart. Aligned by the mean electrostatic potential, HSE06's valence-band top lies 0.35 eV below r²SCAN's, and its conduction-band bottom 0.03 eV above r²SCAN's, whose gap is 2.51 eV with the supercell's settings. Unless it is said below, a deep level stays put while those edges move, so its depth changes by that edge's shift.", "The defect's levels aren't settled, since at a charge of −4 the whole cell rearranged. Started from the same rearrangement, the perfect supercell gains nothing that matters in PBEsol, so the rearrangement is the defect's own, and reaches too far for this cell.", "The study goes on without counting those runs of the defect, so none of the numbers below is settled. As the Fermi level rises through the gap, the defect's charge goes from +1 to 0. (+1/0) lies 0.24 eV above the valence-band top and 2.66 eV below the conduction-band bottom: its hole traps itself on a pair of Se that were 3.80 Å apart. That comes from the closed shell's own orbital, counted from the band edge, which avoids the self-interaction that spreads such a carrier. This level moves with that edge, so HSE06's shift is no part of its depth. This study doesn't try the perfect crystal, which may trap a hole as deeply by itself.", "At a charge of 0, it has 5 Se at 2.63 to 3.01 Å, where Al had 4 Se at 2.32 to 2.45 Å, and lies 0.5 Å off the site. At a charge of +1 the defect has the trapped hole. It is shared by two Se, which close from 3.80 to 3.30 Å and hold 42% and 38% of its orbital.", "Formation energy, not settled: 0.96 eV with the Fermi level in mid-gap (0.73 eV at the valence-band top and 0.96 eV at the conduction-band bottom), under the conditions of growth that favour the defect most, with chemical potentials, counted from the elements at 0 K, of −3.17 eV for Dy and −0.19 eV for Al, in equilibrium with solid Dy₂Se₃ (structure by analogy).", "At a charge of +1 the defect can capture an electron from the conduction-band bottom, which frees 2.66 eV. Its luminescence isn't settled, since its levels aren't, so these numbers are only for information. The atoms then move, by 4.6 amu^½ Å in mass-weighted distance, and give 0.48 eV to phonons, so the emission peaks at 2.17 eV. Of that relaxation, 0.11 eV is the correction for the cell's size, mostly for the ions' polarisation beyond it. The motion and its forces are only those within the cell. By the forces that set off that motion, the phonons' mean energy is 34 meV, and so the Huang–Rhys factor is 14. That makes the band 0.30 eV wide at half its height in the cold, and 0.40 eV at 300 K. The two states' parabolas cross 2.4 eV up, which is the classical barrier to capture without light. Any error in HSE06's gap passes into these energies.", "At a charge of −4 at least one starting structure didn't settle, or rearranged the whole cell, and is left out. The 4f electrons of Dy are held in the core, so any band edge, level or trapping that they would bring is left out.", "These further numbers aren't settled. Another state at a charge of −4 isn't counted, since the whole cell rearranged. If it is counted, then by r²SCAN's own states, at 0, −1, −2, −3 and −4, without the trapped one, the uncounted state at a charge of −4 misses being stable by 0.16 eV."]}, "run_times": {"this_property": ["Our DFT code, r²SCAN single point (10 atoms, 36 k-points): 8 s on 4 vCPUs (AMD EPYC).", "Our DFT code, HSE06 single point with band energies (10 atoms, 36 k-points, bands at 5 k-points): 94 s on 16 vCPUs (AMD EPYC).", "Our DFT code, r²SCAN single point with band energies (10 atoms, 75 k-points, bands at 4 k-points): 13 s on 4 vCPUs (AMD EPYC).", "Our DFT code, r²SCAN DFPT Γ-point phonons, permittivity and Born charges with their ground state (10 atoms, 60 k-points, further k-points of its own for the field's response): 46 s on 16 vCPUs (AMD EPYC).", "pydefect, finite-size charge corrections, 34 runs: 2 to 5 s each on 4 vCPUs (AMD EPYC), summing to 87 s.", "Its runs, timed or not, include those on the perfect crystal, and any on an element, but not those behind its hull of competing phases."]}}